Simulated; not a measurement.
{"formula": "CaTiO3", "space_group": "Pm-3m", "property": "point defect", "of": {"defect": "O vacancy"}, "method": {"name": "r²SCAN supercell at one k-point, searched from several starting structures in PBEsol, corrected for its size, and set against HSE06's band edges", "program": "VASP 6.6.1, with our DFT code for the band edges and the permittivity, and pydefect 0.10.1 for the correction", "known_error": "Seven anion vacancies' levels were 0.6 eV from measured ones on average; formation energies were 0.5 eV off for Schottky and Frenkel pairs, nearly all in halides, and a like calculation of neutral oxygen vacancies was 0.8 eV off."}, "notes": ["The remaining notes are on the crystal's structure and ground state.", "The gap in r²SCAN is typically 20 to 30% too narrow, by our tests."], "caution": "Some of these results are doubtful; see the notes after them.", "structure": {"cell": {"a": 3.852}, "sites": [["Ca", "1a", 0, 0, 0], ["Ti", "1b", 0.5, 0.5, 0.5], ["O", "3c", 0, 0.5, 0.5]], "relaxed_in": "r²SCAN", "starting_structure": "a calculated one from the Materials Project"}, "values": {"stable_charges": null, "transition_levels": null, "formation_energy_with_fermi_level_at_valence_band_top_eV": null, "formation_energy_with_fermi_level_in_mid_gap_eV": null}, "ground_state": {"method": "r²SCAN", "program": "our DFT code", "energy_above_hull_meV_per_atom": 66, "magnetic_order": "none"}, "notes_on_the_results": {"notes": ["By its imaginary polar vibration the perfect crystal would distort at 0 K, and these numbers are for the undistorted form.", "Charges from +2 to 0 were calculated, in a supercell of 80 atoms whose images lie 10.9 Å apart. There, at one mean-value k-point, away from Γ, VASP relaxed four defect structures with PBEsol, and then, with r²SCAN, the best at each charge that the defect held. A relaxation stops, often at its first step in the second functional, once it is predicted to gain under 4 meV more in the first or 8 meV in the second, and that gain is counted. One that runs out of steps may have up to 50 meV left. The size correction (after Kumagai and Oba) uses a static permittivity taken as over 200. In our DFT code's perturbation theory with r²SCAN a polar vibration is imaginary, at 131i cm⁻¹, so the crystal has no static permittivity of its own, and that vibration is taken as real and very soft.", "The band edges are HSE06's, by our DFT code, 3.4 eV apart. Aligned by the mean electrostatic potential, HSE06's valence-band top lies 0.66 eV below r²SCAN's, and its conduction-band bottom 0.43 eV above r²SCAN's, whose gap is 2.32 eV with the supercell's settings. Unless it is said below, a deep level stays put while those edges move, so its depth changes by that edge's shift.", "The defect's levels aren't settled, since at a charge of +2 and 0 the whole cell rearranged. Started from the same rearrangement, the perfect supercell falls by 5.21 eV in PBEsol, so at the search's rough settings the crystal itself isn't stable.", "These further numbers aren't settled. A state at a charge of +2 isn't counted, since the whole cell rearranged. r²SCAN has only that state, and so no level. The formation energy in mid-gap is then −6.43 eV, under the conditions of growth that favour the defect most.", "The remaining notes are on the crystal's structure and ground state.", "The crystal lies 66 meV per atom above another structure of this formula, a measured one (COD 1567488) in space group Pnma."]}, "run_times": {"this_property": ["Our DFT code, r²SCAN single point (5 atoms, 256 k-points): 5 s on 4 vCPUs (AMD EPYC).", "Our DFT code, HSE06 single point (5 atoms, 256 k-points): 8 s on 16 vCPUs (AMD EPYC).", "Our DFT code, r²SCAN single point with band energies (5 atoms, 500 k-points, bands at 4 k-points): 5 s on 4 vCPUs (AMD EPYC).", "Our DFT code, r²SCAN DFPT Γ-point phonons, permittivity and Born charges with their ground state (5 atoms, 256 k-points, further k-points of its own for the field's response): 14 s on 4 vCPUs (AMD EPYC).", "pydefect, finite-size charge corrections, 2 runs: 2 s each on 4 vCPUs.", "Its runs, timed or not, include those on the perfect crystal, and any on an element, but not those behind its hull of competing phases."]}}